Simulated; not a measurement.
{"formula": "AuTi3S6", "space_group": "R-3", "property": "orbital make-up of the electronic states", "method": {"name": "r²SCAN, with Löwdin's projections of the states", "program": "our DFT code", "known_error": "In our tests on 61 crystals, our DFT code and VASP agreed within 0.05 eV on a centre and 1 point on a share nine times in ten, but another choice of orbitals often changes a share by 10 to 60% of itself, and typically moves a centre by 0.1 eV, or by 0.3 for an early metal's d and 0.7 for a metal's p."}, "notes": ["Our DFT code projects the states on free atoms' orbitals, made orthogonal by Löwdin's method, and our own script averages over energy, so counts and shares are approximate.", "A shell's centre is the mean energy of the middle 80% of its filled states, over all its element's atoms, and its marks are the means around their 10% and 90% points. Its count includes its share of the bonds, so a formally empty shell has one too.", "Energies are from the Fermi level, and states are counted down to −12 eV, or −17 for Ti 3d and S 3p. A shell may have gaps between its marks, so its centre is a mean and needn't be a level. Weight in a distant band can pull a mark far out, and the centre too.", "Densities of states are of both spins, and are converged to about 5%, except beside narrow peaks and in dips. Those at the Fermi level are averaged over about 0.1 eV, so beside a steep edge they take in its tail.", "The rest of the states lies in shells that aren't named, such as most elements' outer s, or in no orbital, as between the atoms. Most metals' empty p shells aren't projected on, so their neighbours' counts and shares take in part of that weight.", "These states are calculated without spin–orbit coupling, which would split Au 5d."], "values": {"filled_shells": {"Au 5d": {"electrons_per_atom": 9.5, "centre_eV": -4.31, "lower_mark_eV": -6.0, "upper_mark_eV": -1.8}, "Ti 3d": {"electrons_per_atom": 2.7, "centre_eV": -3.57, "lower_mark_eV": null, "upper_mark_eV": -0.8}, "S 3p": {"electrons_per_atom": 4.6, "centre_eV": -3.91, "lower_mark_eV": -6.0, "upper_mark_eV": -1.8}}, "states_at_the_fermi_level_per_eV_per_atom": 0.35, "mean_states_per_eV_per_atom_in_ranges_from_the_fermi_level": {"−1.5 to 0 eV": 0.31, "−0.3 to 0 eV": 0.28, "0 to 0.3 eV": 0.6, "0 to 1.5 eV": 0.99}, "shares_at_the_fermi_level_percent": {"Ti 3d": 72, "S 3p": 17, "Au 5d": 3, "the rest": 8}, "states_at_the_fermi_level_per_eV_per_atom_of_its_element": {"Au 5d": 0.091, "Ti 3d": 0.83, "S 3p": 0.099}}, "structure": {"cell": {"a": 5.959, "c": 18.662}, "sites": [["Au", "3a", 0, 0, 0], ["Ti", "3b", 0, 0, 0.5], ["Ti", "6c", 0, 0, 0.1679], ["S", "18f", -0.0003, 0.3381, 0.9095]], "relaxed_in": "r²SCAN", "starting_structure": "a calculated one from the Alexandria database"}, "ground_state": {"method": "r²SCAN", "program": "our DFT code", "energy_above_hull_meV_per_atom": 83, "magnetic_order": "none"}, "notes_on_the_results": {"notes": ["Part of Ti 3d lies far down, among the s bands, which pull its lower mark down to −8.5 eV, so that isn't given as a value.", "Within 1.5 eV of the Fermi level the density of states, per eV and atom and averaged over about 0.1 eV, is highest (1.72) at +1.25 eV. Within 1.5 eV of the Fermi level it is lowest (0.041) at −0.50 eV."]}, "run_times": {"this_property": ["Our DFT code, r²SCAN single point with density of states (10 atoms, 7×7×7 k-mesh, 13×13×13 k-mesh for the density of states): 24 s on 16 vCPUs (AMD EPYC)."]}}